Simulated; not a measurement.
{"formula": "DyPdGa2", "space_group": "Cmcm", "property": "plasma frequency and Fermi velocity", "method": {"name": "r²SCAN", "program": "Our DFT code and BoltzTraP2 26.3.1", "known_error": "In our tests on 28 metals, its plasma frequencies missed the measured ones by 13% in the median and were mostly too high, most of all in the magnets Fe and FeSn, at 1.7 and 2.6 times the measured."}, "notes": ["BoltzTraP2 interpolated the bands from 630 irreducible k-points. The sums over the Fermi surface are at 300 K, without spin–orbit coupling. The plasma frequency is Drude's, unscreened. All electrons are taken to have one mean free path λ, which isn't calculated. Correlations that make electrons heavier are left out.", "The remaining notes are on the crystal's structure and ground state.", "Dy is calculated as trivalent, with its 4f electrons held in the core, so their moment and levels are left out. Its PAW file is pslibrary's, regenerated with an added f projector that was set by agreement with VASP."], "values": {"plasma_frequency_eV": 4.45, "rms_fermi_velocity_1e5_m_per_s": 6.08, "resistivity_times_mean_free_path_1e-16_ohm_m2": 15.8, "lowest_plasma_frequency_eV": 4.38, "highest_plasma_frequency_eV": 4.56, "resistivity_times_mean_free_path_along_best_axis_1e-16_ohm_m2": 14.1, "resistivity_times_mean_free_path_along_worst_axis_1e-16_ohm_m2": 17.0}, "structure": {"cell": {"a": 4.407, "b": 10.066, "c": 6.561}, "sites": [["Dy", "4c", 0, 0.0895, 0.25], ["Pd", "4c", 0, 0.7996, 0.25], ["Ga", "8f", 0, 0.3731, 0.0545]], "relaxed_in": "r²SCAN", "starting_structure": "a calculated one from the Materials Project"}, "ground_state": {"method": "r²SCAN", "program": "our DFT code", "energy_above_hull_meV_per_atom": 0, "magnetic_order_without_4f_moments": "none"}, "notes_on_the_results": {"notes": ["The plasma frequency is 4.56 eV along a, 4.39 along c and 4.38 along b, with a root mean square of 4.45. On their own k-mesh, these sums have 0.37 states per eV and atom at the Fermi level.", "The resistivity times λ is 14.1 × 10⁻¹⁶ Ω m² along a, 16.6 along c and 17.0 along b, with a harmonic mean of 15.8."]}, "run_times": {"this_property": ["Our DFT code, r²SCAN single point with band energies (8 atoms, 288 k-points, bands at 108 k-points): 20 s on 4 vCPUs (AMD EPYC).", "Our DFT code, r²SCAN single point with band energies, 4 runs (8 atoms, 288 k-points): from 8 s (bands at 240 k-points) to 14 s (bands at 630 k-points) on 16 vCPUs (AMD EPYC), summing to 44 s.", "BoltzTraP2, band interpolation and Boltzmann transport, 3 runs (8 atoms, 6 bands): from 5 s (108 irreducible k-points) to 7 s (630 irreducible k-points) on 4 vCPUs (AMD EPYC), summing to 18 s.", "Together these used 14 vCPU-minutes."]}}